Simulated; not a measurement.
{"formula": "Ti2CN", "space_group": "P4/mmm", "property": "surface energy and work function", "of": {"face": "(0 0 1)", "terminations": ["TiN, with TiC at 2.14 Å beneath it as cut", "TiC, with TiN at 2.14 Å beneath it as cut"]}, "method": {"name": "r²SCAN on a slab", "program": "dft", "known_error": "In our r²SCAN tests, work functions were 0.2 eV too low on average and up to 0.7 (37 faces of 16 crystals), and five elements' mean surface energies within 21% of measurement; compounds' are untested."}, "notes": ["The surface stress is rough: in our test on one face of a metal, it went from 0.8 to 1.9 N/m with the mesh and the thickness.", "The cut breaks 43.7 Ti–Ti (3.02 Å), 10.9 Ti–C (2.14 Å) and 10.9 Ti–N (2.14 Å) bonds per nm², for the two new faces together.", "The slab's two sides differ, so its energy and stress are their means, and any pair of numbers is in the order of the terminations.", "The slab is bare and stoichiometric. A learned potential (PET-OMat) chose its cut and starting positions, from which r²SCAN relaxed it, with its middle held. A reconstruction may have been missed, and no other thickness was tried."], "caution": "The crystal's structure or ground state is in some doubt; see the notes after the results.", "values": {"mean_surface_energy_J_per_m2": 1.58, "work_function_eV": [2.9, 3.94], "mean_tensile_surface_stress_averaged_over_directions_N_per_m": 3.4, "outer_atoms_move_out_from_slab_middle_A": [{"Ti": -0.12, "N": 0.02}, {"Ti": -0.1, "C": 0.01}]}, "structure": {"cell": {"a": 3.025, "c": 4.275}, "sites": [["Ti", "1a", 0, 0, 0], ["Ti", "1d", 0.5, 0.5, 0.5], ["C", "1b", 0, 0, 0.5], ["N", "1c", 0.5, 0.5, 0]], "relaxed_in": "r²SCAN", "starting_structure": "an ordered model of a disordered alloy, made by putting other elements into a structure from the Materials Project or the Crystallography Open Database and relaxing it with the learned potential PET-OMat", "slab": {"atoms": 16, "thickness_A": 17.1, "surface_cell": {"a": 3.02, "b": 3.02, "gamma": 90.0}}}, "ground_state": {"method": "r²SCAN", "program": "dft", "energy_above_hull_meV_per_atom": 6, "magnetic_order": "none"}, "notes_on_the_results": {"notes": ["The remaining notes are on the crystal's structure and ground state.", "The crystal lies 6 meV per atom above another structure of this formula, one from our own calculations in space group I4_1/amd."]}, "run_times": {"this_property": ["The learned potential PET-OMat, first guess at the structure, which DFT may not use (4 atoms): 8 s on 4 vCPUs (Intel Xeon).", "The learned potential PET-OMat, screening and relaxations of candidate slabs, 3 runs (at most 112 atoms): from 21 s (1 face) to 65 s (12 faces) on 16 vCPUs, summing to 1.9 min.", "r²SCAN relaxation in a fixed cell, 3 runs (cell with vacuum): from 9 s (16 atoms, 144 k-points, 5 steps) to 29 s (40 atoms, 54 k-points, 6 steps) on 16 vCPUs (AMD EPYC), summing to 51 s.", "r²SCAN single point, 3 runs: from 9 s (8 atoms, 2,574 k-points) to 29 s (40 atoms, 117 k-points, cell with vacuum) on 16 vCPUs (AMD EPYC), summing to 59 s.", "r²SCAN single point, 3 runs: from 8 s (4 atoms, 5,184 k-points) to 18 s (16 atoms, 324 k-points, cell with vacuum) on 4 vCPUs (AMD EPYC), summing to 43 s.", "Together these used 63 vCPU-minutes.", "These runs were for 3 cuts of its faces together."]}}